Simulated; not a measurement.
{"formula": "TiTa5Sn2", "space_group": "P-4m2", "property": "magnetic ground state among collinear orders", "method": {"name": "r²SCAN", "program": "dft", "known_error": "On metals with no moment on V to Ni or in an f shell in our tests, it told rightly whether a magnet has a net moment or is an antiferromagnet in 4 of 7, gave moments to 7 of 18 that have no magnetic order, and made weak magnets' moments several times too large. Its competing phases and elements may have used any of our builds. Put on one zero, their energies agreed within 0.13 meV per atom in nine of ten, but about one magnetic run in fifty ended in another state."}, "notes": ["The moments are spins alone, and a site's is that within a sphere whose radius is about 0.4 of its atom's shortest bond.", "The values with spin–orbit coupling rest on a further run, with no atom moved and the spins started along c. All the others leave it out."], "caution": "Some of these results are doubtful; see the notes after them.", "values": {"magnetic_order": "antiferromagnetic", "kind_of_order_is_decided_in_this_method": true, "net_moment_μB_per_formula_unit": 0.0, "site_moments_μB": {"Ti": [0.39, -0.39]}, "with_spin_orbit": {"sizes_of_spin_moments_μB": {"Ti": 0.41}}, "without_it_on_the_same_k_points": {"sizes_of_spin_moments_μB": {"Ti": 0.41}}, "list_of_orders": [{"order": "the ground state's order (spins opposed in all of the Ti–Ti pairs at 5.27 Å)", "energy_meV_per_magnetic_atom": -5.0}, {"order": "no moments", "energy_meV_per_magnetic_atom": 0}]}, "structure": {"cell": {"a": 5.29, "c": 5.272}, "sites": [["Ti", "1a", 0, 0, 0], ["Ta", "1d", 0, 0, 0.5], ["Ta", "4k", 0.25, 0.5, 0.2591], ["Sn", "2g", 0, 0.5, 0.7588]], "relaxed_in": "r²SCAN", "starting_structure": "a calculated one from the Open Quantum Materials Database"}, "ground_state": {"method": "r²SCAN", "program": "dft", "energy_above_hull_meV_per_atom": 52}, "notes_on_the_results": {"notes": ["By their coarse meshes of k-points, the list's energies can be several meV off.", "Spins are opposed in all of the Ti–Ti pairs at 5.27 Å and in all at 5.29 Å. The spins form alternating (111) layers, 3.1 Å apart. DFT often gives a metal weak moments that the real one lacks, so this one's may not be real.", "This is the lowest state found from 12 collinear starts. The list's distances and energies, per Ti, are from rougher runs with fewer k-points, on the structure relaxed from parallel spins. With the two compared states relaxed and with the full k-points, this state lies 9.3 meV per Ti below the state without moments."]}}